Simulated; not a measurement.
{"formula": "PrH2I", "space_group": "R-3m", "property": "effective masses", "method": {"name": "r²SCAN+rVV10 without spin–orbit coupling or phonons, as the bare bands' conductivity masses, averaged over each edge's carriers at 300 K", "program": "Our DFT code and BoltzTraP2 26.3.1", "known_error": "We have no test with 4f electrons in the core, and in our tests against HSE06 with spin–orbit coupling, r²SCAN's mean masses were 8% off for the electrons of 12 semiconductors and 13% off for the holes of nine, which were mostly too light."}, "notes": ["A carrier's mass is the harmonic mean over directions.", "The distance to the next band is the least at one k-point, among the states within 0.1 eV of the edge.", "Spin–orbit coupling on its heavy atoms can change the masses markedly.", "Real 4f levels, which are left out, can lie within the gap, and then take the place of a band edge.", "Coordinates of k are in the reciprocal axes of the conventional cell.", "The remaining notes are on the crystal's structure and ground state.", "Pr is calculated as trivalent, with its 4f electrons held in the core, so their moment and levels are left out. Its PAW file is pslibrary's, regenerated with an added f projector that was set by agreement with VASP.", "The gap in r²SCAN+rVV10 is usually too narrow, but the 4f levels that are left out, above all Pr's and Tb's, can really lie inside a wide gap, and make the real one narrower still.", "The ground state's values with spin–orbit coupling are our DFT code's without it, plus the changes that VASP finds in r²SCAN, since our DFT code can't add it with our PAW files that hold 4f electrons in the core."], "values": {"electron_mass_mₑ": 0.91, "electron_masses_by_direction_mₑ": {"in the ab plane": 0.8, "along c": 1.3}, "electron_density_of_states_mass_mₑ": 3.7, "effective_density_of_conduction_states_at_300_K_per_cm3": 1.8e+20, "conduction_bottom_at": "near k = (0.1, 0.1, 0)", "distance_to_the_next_conduction_band_eV": 0.37, "hole_mass_mₑ": 0.41, "hole_masses_by_direction_mₑ": {"in the ab plane": 0.28, "along c": 10}, "hole_density_of_states_mass_mₑ": 0.66, "effective_density_of_valence_states_at_300_K_per_cm3": 1.4e+19, "valence_top_at": "Γ", "distance_to_the_next_valence_band_eV": 0.96}, "structure": {"cell": {"a": 4.037, "c": 33.88}, "sites": [["Pr", "6c", 0, 0, 0.117], ["H", "6c", 0, 0, 0.1869], ["H", "6c", 0, 0, 0.4555], ["I", "6c", 0, 0, 0.282]], "relaxed_in": "r²SCAN+rVV10", "starting_structure": "a calculated one, made by putting other elements into a structure from the Materials Project or the Crystallography Open Database and relaxing it with the learned potential PET-OMat"}, "ground_state": {"method": "r²SCAN+rVV10", "program": "our DFT code", "energy_above_hull_meV_per_atom": 0, "magnetic_order_without_4f_moments": "none"}, "run_times": {"this_property": ["Our DFT code, r²SCAN+rVV10 single point with band energies, 3 runs (8 atoms, 100 k-points): from 6 s (bands at 1 k-point) to 21 s (bands at 49 k-points) on 4 vCPUs (Intel Xeon), summing to 43 s.", "Our DFT code, r²SCAN+rVV10 single point with band energies, 4 runs (8 atoms, 100 k-points): from 8 s (bands at 251 k-points) to 17 s (bands at 320 k-points) on 16 vCPUs, summing to 42 s.", "BoltzTraP2, band interpolation and Boltzmann transport (8 atoms, 5 bands, 615 irreducible k-points): 25 s on 4 vCPUs (AMD EPYC).", "Together these used 16 vCPU-minutes."]}}